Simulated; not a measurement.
{"formula": "Ba2SiS", "space_group": "Cmcm", "property": "Bader charges", "method": {"name": "r²SCAN+rVV10, with Bader's analysis of the density", "program": "our DFT code", "known_error": "In our tests on over 100 crystals, our DFT code's and VASP's mean charges of an element differed by 0.01 e in the median, and by about 0.3 e at most, in perchlorates, where our DFT code's match a calculation with all the electrons."}, "notes": ["Sites are numbered by element in the order of the structure's list, and are given only where an element's atoms differ by 0.05 e or more.", "A Bader charge is not an oxidation state: in a salt it's usually smaller, and in an alloy it also counts how the atoms share the space.", "Our own script averages the atoms' charges, and gives any maximum of the density on a bond between two like atoms of a non-metal or metalloid to those atoms.", "Electrons between the atoms, as in an electride, count as an atom's unless the density has a maximum there."], "values": {"mean_charges_e": {"Ba": 1.29, "Si": -1.11, "S": -1.48}, "charges_of_unlike_sites_e": {"Ba1": 1.18, "Ba2": 1.41}, "mean_basin_volumes_Å3": {"Ba": 29.7, "Si": 33.7, "S": 37.1}}, "structure": {"cell": {"a": 4.8, "b": 25.446, "c": 4.262}, "sites": [["Ba", "4c", 0, 0.0662, 0.25], ["Ba", "4c", 0, 0.313, 0.25], ["Si", "4c", 0, 0.4729, 0.25], ["S", "4c", 0, 0.1905, 0.25]], "relaxed_in": "r²SCAN+rVV10", "starting_structure": "a calculated one from the Alexandria database"}, "ground_state": {"method": "r²SCAN+rVV10", "program": "our DFT code", "energy_above_hull_meV_per_atom": 46, "magnetic_order": "none"}, "run_times": {"this_property": ["Our DFT code, r²SCAN+rVV10 single point with Bader charges (8 atoms, 320 k-points): 30 s on 4 vCPUs (AMD EPYC)."]}}